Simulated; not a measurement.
{"formula": "ZrSn2F8", "space_group": "C2/m", "property": "lattice thermal conductivity", "of": {"temperature_K": 300}, "method": {"name": "harmonic phonons by finite displacements in r²SCAN+rVV10", "program": "Our DFT code for the forces and phonopy 4.13 for the interpolation, with our own scripts for the force constants and sums", "known_error": "In our tests of r²SCAN, 11 of 136 crystals with a measured structure had an imaginary mode, and in 7 crystals whose lowest mode was at 20i to 73i cm⁻¹, VASP's lay within 9 cm⁻¹ of it."}, "notes": ["Wavevectors q are in the reciprocal axes of the conventional cell.", "The values leave out spin–orbit coupling.", "The remaining notes are on the crystal's structure and ground state.", "The gap of a halide in r²SCAN+rVV10 is typically 25 to 35% too narrow, by our tests."], "caution": "Some of these results are doubtful; see the notes after them.", "values": {"conductivity_W_per_m_K": null}, "structure": {"cell": {"a": 9.397, "b": 7.464, "c": 5.443, "beta": 105.57}, "sites": [["Zr", "2a", 0, 0, 0], ["Sn", "4i", 0.3627, 0, 0.6983], ["F", "4i", 0.1258, 0, 0.7521], ["F", "4i", 0.392, 0, 0.0919], ["F", "8j", 0.1265, 0.1933, 0.2102]], "relaxed_in": "r²SCAN+rVV10", "starting_structure": "a calculated one from the Alexandria database"}, "ground_state": {"method": "r²SCAN+rVV10", "program": "our DFT code", "energy_above_hull_meV_per_atom": 50, "magnetic_order": "none"}, "notes_on_the_results": {"notes": ["No conductivity was calculated, since the Boltzmann equation needs every phonon to be real.", "There are imaginary modes at 1 of the 6 wavevectors that were calculated. The lowest calculated mode is 19i cm⁻¹ at q = (0, 0, 1/2). It has 100% of its kinetic energy on F. F moves furthest. So the crystal would probably distort at 0 K, unless zero-point motion prevents it. Heat can make such a structure stable, which harmonic phonons can't show."]}, "run_times": {"this_property": ["Our DFT code, r²SCAN+rVV10 single point, 23 runs (11 atoms, 64 k-points): 11 to 18 s each on 4 vCPUs (AMD EPYC), summing to 5.8 min.", "Our DFT code, r²SCAN+rVV10 single point, 69 runs (22 atoms, 32 k-points): 7 to 13 s each on 16 vCPUs (AMD EPYC), summing to 11 min.", "Our DFT code, r²SCAN DFPT permittivity and Born charges with their ground state (11 atoms, 48 k-points, further k-points of its own for the field's response): 17 s on 16 vCPUs (AMD EPYC).", "phonopy, phonon spectrum and thermal properties from given force constants (11 atoms): 6 s on 4 vCPUs (Intel Xeon).", "phonopy, phonon density of states from given force constants (11 atoms): 4 s on 4 vCPUs (Intel Xeon).", "Together these used 3.5 vCPU-hours."]}}